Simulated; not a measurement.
{"formula": "Ca3(BO3)2", "space_group": "Pnnm", "property": "infrared spectrum", "method": {"name": "r²SCAN, from the harmonic vibrations at Γ and the Born charges", "program": "dft", "known_error": "In our tests of r²SCAN on 200 measured infrared and Raman lines of 41 crystals, half of the frequencies were within 1.6% and nine in ten within 7%, soft ones worst, but no intensity was compared with a measurement."}, "notes": ["By symmetry, the optical modes are 8Ag + 8B1g + 7B2g + 7B3g, seen in Raman spectra alone; 6B1u + 10B2u + 10B3u, seen in infrared spectra alone; and 7Au, seen in neither.", "Only a few kinds of bond are examined in naming a mode's motion, so it may also stretch others.", "The lines are at their harmonic, transverse frequencies. Stability away from Γ wasn't calculated. Intensities are areas, averaged over directions and for a mole of the formula as it's written. A relative one has the largest as 100, and is null where symmetry forbids the line. Brackets give the direction of the field that is absorbed. Only the main shares of the kinetic energy are given.", "The remaining notes are on the crystal's structure and ground state.", "The gap in r²SCAN is typically 20 to 30% too narrow, by our tests."], "caution": "Some of these results are doubtful; see the notes after them.", "values": {"infrared_active_lines": 26, "strongest_line_cm-1": 1248, "its_intensity_km_per_mol": 2302, "total_intensity_km_per_mol": 7924, "highest_polar_longitudinal_frequency_cm-1": 1369, "lines": [{"frequency_cm-1": 113, "symmetry": "Au", "relative_intensity": null, "raman_active": false, "kinetic_energy": "Ca 75%, O 25%"}, {"frequency_cm-1": 119, "symmetry": "B3u (∥ a)", "relative_intensity": 0, "raman_active": false, "kinetic_energy": "O 46%, Ca 45%"}, {"frequency_cm-1": 133, "symmetry": "B2g", "relative_intensity": null, "raman_active": true, "kinetic_energy": "Ca 51%, O 47%"}, {"frequency_cm-1": 133, "symmetry": "B2u (∥ b)", "relative_intensity": 0, "raman_active": false, "kinetic_energy": "O 49%, Ca 40%", "motion": "shifts BO₃ groups"}, {"frequency_cm-1": 150, "symmetry": "B3g", "relative_intensity": null, "raman_active": true, "kinetic_energy": "Ca 86%"}, {"frequency_cm-1": 180, "symmetry": "B1u (∥ c)", "relative_intensity": 7, "raman_active": false, "kinetic_energy": "Ca 74%, O 21%"}, {"frequency_cm-1": 181, "symmetry": "B2g", "relative_intensity": null, "raman_active": true, "kinetic_energy": "Ca 63%, O 30%"}, {"frequency_cm-1": 192, "symmetry": "B2u (∥ b)", "relative_intensity": 0, "raman_active": false, "kinetic_energy": "Ca 94%"}, {"frequency_cm-1": 193, "symmetry": "B3u (∥ a)", "relative_intensity": 3, "raman_active": false, "kinetic_energy": "Ca 78%, O 19%"}, {"frequency_cm-1": 194, "symmetry": "Au", "relative_intensity": null, "raman_active": false, "kinetic_energy": "Ca 70%, O 29%"}, {"frequency_cm-1": 202, "symmetry": "B3g", "relative_intensity": null, "raman_active": true, "kinetic_energy": "O 60%, Ca 24%, B 16%", "motion": "shifts BO₃ groups"}, {"frequency_cm-1": 218, "symmetry": "B2g", "relative_intensity": null, "raman_active": true, "kinetic_energy": "Ca 55%, O 40%"}, {"frequency_cm-1": 230, "symmetry": "Ag", "relative_intensity": null, "raman_active": true, "kinetic_energy": "O 57%, Ca 32%", "motion": "shifts BO₃ groups"}, {"frequency_cm-1": 240, "symmetry": "Ag", "relative_intensity": null, "raman_active": true, "kinetic_energy": "O 51%, Ca 39%"}, {"frequency_cm-1": 245, "symmetry": "Au", "relative_intensity": null, "raman_active": false, "kinetic_energy": "O 75%, Ca 21%", "motion": "turns BO₃ groups"}, {"frequency_cm-1": 247, "symmetry": "B3g", "relative_intensity": null, "raman_active": true, "kinetic_energy": "O 66%, Ca 34%", "motion": "turns BO₃ groups"}, {"frequency_cm-1": 253, "symmetry": "B1g", "relative_intensity": null, "raman_active": true, "kinetic_energy": "O 80%, B 16%", "motion": "shifts BO₃ groups"}, {"frequency_cm-1": 257, "symmetry": "B1u (∥ c)", "relative_intensity": 4, "raman_active": false, "kinetic_energy": "O 69%, Ca 30%", "motion": "turns BO₃ groups"}, {"frequency_cm-1": 258, "symmetry": "B2u (∥ b)", "relative_intensity": 12, "raman_active": false, "kinetic_energy": "Ca 72%, O 26%"}, {"frequency_cm-1": 260, "symmetry": "B3u (∥ a)", "relative_intensity": 0, "raman_active": false, "kinetic_energy": "Ca 68%, O 25%"}, {"frequency_cm-1": 262, "symmetry": "B3g", "relative_intensity": null, "raman_active": true, "kinetic_energy": "O 61%, Ca 39%"}, {"frequency_cm-1": 268, "symmetry": "B2g", "relative_intensity": null, "raman_active": true, "kinetic_energy": "O 91%", "motion": "turns BO₃ groups"}, {"frequency_cm-1": 286, "symmetry": "B1u (∥ c)", "relative_intensity": 24, "raman_active": false, "kinetic_energy": "O 54%, Ca 42%"}, {"frequency_cm-1": 290, "symmetry": "B1g", "relative_intensity": null, "raman_active": true, "kinetic_energy": "O 68%, Ca 32%", "motion": "turns BO₃ groups"}, {"frequency_cm-1": 301, "symmetry": "Au", "relative_intensity": null, "raman_active": false, "kinetic_energy": "O 63%, B 19%, Ca 18%", "motion": "shifts BO₃ groups"}, {"frequency_cm-1": 303, "symmetry": "B2u (∥ b)", "relative_intensity": 23, "raman_active": false, "kinetic_energy": "O 49%, Ca 43%"}, {"frequency_cm-1": 310, "symmetry": "B3u (∥ a)", "relative_intensity": 32, "raman_active": false, "kinetic_energy": "O 52%, Ca 43%"}, {"frequency_cm-1": 311, "symmetry": "Ag", "relative_intensity": null, "raman_active": true, "kinetic_energy": "O 91%", "motion": "turns BO₃ groups"}, {"frequency_cm-1": 318, "symmetry": "B3g", "relative_intensity": null, "raman_active": true, "kinetic_energy": "O 79%, Ca 17%", "motion": "turns BO₃ groups"}, {"frequency_cm-1": 323, "symmetry": "Ag", "relative_intensity": null, "raman_active": true, "kinetic_energy": "O 60%, Ca 21%, B 18%", "motion": "shifts BO₃ groups"}, {"frequency_cm-1": 326, "symmetry": "B2g", "relative_intensity": null, "raman_active": true, "kinetic_energy": "O 75%, Ca 23%", "motion": "turns BO₃ groups"}, {"frequency_cm-1": 331, "symmetry": "B1g", "relative_intensity": null, "raman_active": true, "kinetic_energy": "Ca 61%, O 38%"}, {"frequency_cm-1": 331, "symmetry": "B2u (∥ b)", "relative_intensity": 2, "raman_active": false, "kinetic_energy": "Ca 68%, O 29%"}, {"frequency_cm-1": 344, "symmetry": "B1g", "relative_intensity": null, "raman_active": true, "kinetic_energy": "O 74%, B 26%", "motion": "shifts BO₃ groups"}, {"frequency_cm-1": 345, "symmetry": "Au", "relative_intensity": null, "raman_active": false, "kinetic_energy": "O 86%", "motion": "turns BO₃ groups"}, {"frequency_cm-1": 350, "symmetry": "B3u (∥ a)", "relative_intensity": 6, "raman_active": false, "kinetic_energy": "O 53%, Ca 46%"}, {"frequency_cm-1": 354, "symmetry": "B2u (∥ b)", "relative_intensity": 2, "raman_active": false, "kinetic_energy": "O 68%, Ca 31%", "motion": "turns BO₃ groups"}, {"frequency_cm-1": 371, "symmetry": "B3u (∥ a)", "relative_intensity": 2, "raman_active": false, "kinetic_energy": "Ca 68%, O 31%"}, {"frequency_cm-1": 392, "symmetry": "B1u (∥ c)", "relative_intensity": 2, "raman_active": false, "kinetic_energy": "O 98%", "motion": "turns BO₃ groups"}, {"frequency_cm-1": 556, "symmetry": "B3g", "relative_intensity": null, "raman_active": true, "kinetic_energy": "O 93%", "motion": "bends BO₃ groups"}, {"frequency_cm-1": 566, "symmetry": "B2g", "relative_intensity": null, "raman_active": true, "kinetic_energy": "O 92%", "motion": "bends BO₃ groups"}, {"frequency_cm-1": 569, "symmetry": "Au", "relative_intensity": null, "raman_active": false, "kinetic_energy": "O 95%", "motion": "bends BO₃ groups"}, {"frequency_cm-1": 582, "symmetry": "B1u (∥ c)", "relative_intensity": 0, "raman_active": false, "kinetic_energy": "O 92%", "motion": "bends BO₃ groups"}, {"frequency_cm-1": 614, "symmetry": "B2u (∥ b)", "relative_intensity": 0, "raman_active": false, "kinetic_energy": "O 90%", "motion": "bends BO₃ groups"}, {"frequency_cm-1": 618, "symmetry": "B3u (∥ a)", "relative_intensity": 0, "raman_active": false, "kinetic_energy": "O 90%", "motion": "bends BO₃ groups"}, {"frequency_cm-1": 631, "symmetry": "Ag", "relative_intensity": null, "raman_active": true, "kinetic_energy": "O 91%", "motion": "bends BO₃ groups"}, {"frequency_cm-1": 643, "symmetry": "B1g", "relative_intensity": null, "raman_active": true, "kinetic_energy": "O 90%", "motion": "bends BO₃ groups"}, {"frequency_cm-1": 715, "symmetry": "B2u (∥ b)", "relative_intensity": 23, "raman_active": false, "kinetic_energy": "B 79%, O 21%", "motion": "bends BO₃ groups"}, {"frequency_cm-1": 716, "symmetry": "B3u (∥ a)", "relative_intensity": 1, "raman_active": false, "kinetic_energy": "B 79%, O 21%", "motion": "bends BO₃ groups"}, {"frequency_cm-1": 777, "symmetry": "Ag", "relative_intensity": null, "raman_active": true, "kinetic_energy": "B 74%, O 26%", "motion": "bends BO₃ groups"}, {"frequency_cm-1": 778, "symmetry": "B1g", "relative_intensity": null, "raman_active": true, "kinetic_energy": "B 73%, O 27%", "motion": "bends BO₃ groups"}, {"frequency_cm-1": 895, "symmetry": "B3u (∥ a)", "relative_intensity": 0, "raman_active": false, "kinetic_energy": "O 99%", "motion": "stretches B–O symmetrically"}, {"frequency_cm-1": 898, "symmetry": "B2u (∥ b)", "relative_intensity": 0, "raman_active": false, "kinetic_energy": "O 100%", "motion": "stretches B–O symmetrically"}, {"frequency_cm-1": 907, "symmetry": "Ag", "relative_intensity": null, "raman_active": true, "kinetic_energy": "O 99%", "motion": "stretches B–O symmetrically"}, {"frequency_cm-1": 913, "symmetry": "B1g", "relative_intensity": null, "raman_active": true, "kinetic_energy": "O 99%", "motion": "stretches B–O symmetrically"}, {"frequency_cm-1": 1151, "symmetry": "B2g", "relative_intensity": null, "raman_active": true, "kinetic_energy": "B 74%, O 26%", "motion": "stretches B–O antisymmetrically"}, {"frequency_cm-1": 1169, "symmetry": "B1u (∥ c)", "relative_intensity": 92, "raman_active": false, "kinetic_energy": "B 75%, O 24%", "motion": "stretches B–O antisymmetrically"}, {"frequency_cm-1": 1174, "symmetry": "B3g", "relative_intensity": null, "raman_active": true, "kinetic_energy": "B 73%, O 27%", "motion": "stretches B–O antisymmetrically"}, {"frequency_cm-1": 1237, "symmetry": "Ag", "relative_intensity": null, "raman_active": true, "kinetic_energy": "B 75%, O 24%", "motion": "stretches B–O antisymmetrically"}, {"frequency_cm-1": 1248, "symmetry": "B3u (∥ a)", "relative_intensity": 100, "raman_active": false, "kinetic_energy": "B 76%, O 23%", "motion": "stretches B–O antisymmetrically"}, {"frequency_cm-1": 1255, "symmetry": "B2u (∥ b)", "relative_intensity": 8, "raman_active": false, "kinetic_energy": "B 77%, O 23%", "motion": "stretches B–O antisymmetrically"}, {"frequency_cm-1": 1256, "symmetry": "B1g", "relative_intensity": null, "raman_active": true, "kinetic_energy": "B 75%, O 25%", "motion": "stretches B–O antisymmetrically"}, {"frequency_cm-1": 1278, "symmetry": "Au", "relative_intensity": null, "raman_active": false, "kinetic_energy": "B 71%, O 28%", "motion": "stretches B–O antisymmetrically"}]}, "structure": {"cell": {"a": 4.832, "b": 6.105, "c": 9.224}, "sites": [["Ca", "2a", 0, 0, 0], ["Ca", "4f", 0, 0.5, 0.1875], ["B", "4g", 0.4628, 0.2595, 0], ["O", "4g", 0.2613, 0.6843, 0], ["O", "8h", 0.1794, 0.7195, 0.3714]], "relaxed_in": "r²SCAN", "starting_structure": "a guess, made by putting other elements into another crystal's structure, and relaxing or resizing it with learned potentials"}, "ground_state": {"method": "r²SCAN", "program": "dft", "energy_above_hull_meV_per_atom": 28, "magnetic_order": "none"}, "notes_on_the_results": {"notes": ["The second strongest line, at 1169 cm⁻¹, is 92% as strong as the strongest, so a small error could make them change places.", "The Born charges, as means over directions and each element's atoms, are 2.37 for Ca, 2.04 for B and −1.86 for O. A line's dipole needn't follow from the mean Born charges, since their principal values run from 1.84 to 2.74 for Ca, from 0.85 to 2.82 for B and from −2.63 to −1.42 for O.", "The remaining notes are on the crystal's structure and ground state.", "The crystal lies 28 meV per atom above another structure of this formula, a measured one (COD 9007607) in space group R-3c."]}, "run_times": {"this_property": ["r²SCAN DFPT Γ-point phonons, permittivity and Born charges with their ground state (22 atoms, 36 k-points, further k-points of its own for the field's response): 33 s on 16 vCPUs (Intel Xeon)."]}}